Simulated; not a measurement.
{"reaction": "[TiF(OH)₄(H₂O)]⁻ + e⁻ ⇌ [TiF(OH)₄]²⁻ + H₂O", "what": "Reduction of Ti(IV) with 1 × fluoride, at a net charge of −1, to Ti(III), with no proton", "ligand": {"name": "fluoride", "as_a_neutral_molecule": "HF", "SMILES_without_its_movable_protons,_and_with_its_donors_numbered": "[F-:1]"}, "about": "An equilibrium in water at 25 °C and infinite dilution, of the sort that decides what wet etches, cleans and polishes dissolve and keep in solution. A complex here has one central atom, and is given in its lowest form found, with whatever number of bound waters that has. Ions and ligands are crossed to fill series, so many of these species would really precipitate, polymerise or react further, or form too slowly to be seen, and none of that is considered.", "series": ["Reduction of M(IV) with 1 × fluoride, at a net charge of −1, to M(III), with no proton", "Reduction of Ti(IV) with 1 × L, at a net charge of −1, to Ti(III), with no proton", "Reduction of Ti(IV) with n × fluoride, at a net charge of −1, to Ti(III), with no proton", "Reduction of Ti(IV) with 1 × fluoride, at a net charge of q, to Ti(III), with no proton"], "method": {"solvent": "There are two models of the water, both inside a continuum. The fuller one gives each solute 12 explicit outer waters, beyond any that are bound to its centre. The other has no outer waters. The continuum has no hydrogen bonds, and hydrates small or highly charged ions too weakly, so without outer waters a reaction that neutralises charge is often too favourable by many powers of ten.", "structures": "The learned potential OrbMol-v2, with a cheap continuum and corrections from DFT, searched the number of bound waters, the donors, the protons' places, the shape and the conformation. The lowest forms were then relaxed in B3LYP-D4 by PySCF, in C-PCM water with SMD's radii, with def2-SVP on H to F, def2-TZVP on heavier atoms (less the main groups' f functions), and diffuse functions on N, chalcogens and halogens. They were ranked by their free energy in ωB97M-V, the main method, less 8 kJ/mol for each bound water, which is our estimate of its gain from outer waters. The lowest was given outer waters, as were any close second and any likely form with one or two more bound waters, which may last only among outer ones. The lowest of those was then taken, by that method and the potential's vibrations, or by DFT's own where those were in doubt. It's used in every method. The model with no outer waters uses the form from which that cluster was begun, which needn't be its own lowest. Except under its clusters, a species is described below as it is with no outer waters.", "outer_waters": "The learned potential searched about 250 arrangements of the outer waters on that form, and B3LYP-D4 relaxed the whole of the likeliest cluster in which the solute keeps its protons and ligands. Its vibrations are from one-sided differences of DFT's forces, less the potential's estimate of their anharmonic error. A solute X has the chemical potential of X(H₂O)₁₂, less that of (H₂O)₁₂ at a twelfth of the liquid's concentration. One minimum so stands for the liquid's many arrangements. Bound waters may come off as it relaxes, which leaves more than 12 outer ones, and those further ones are subtracted at water's own chemical potential. The solute's conformation isn't searched again among the waters, so it may keep an inner hydrogen bond that they would really open. A free ligand, or an ion with only water's ligands, usually has the mean of two or three independent searches. Any CCSD(T) value with outer waters is ωB97M-V's, plus what CCSD(T) changes in the reaction without them, in which each proton is for this counted as H₃O⁺ less H₂O. There is none if a species has another form among the waters.", "free_energies": "All methods share the terms for nuclear motion: a rigid rotor with B3LYP-D4's unscaled harmonic vibrations, from differences of its forces, with Grimme's free-rotor entropy for modes under about 100 cm⁻¹. Small imaginary wavenumbers, which waters' nearly free turns often give, count as real. The terms include the spin's multiplicity and the symmetry number, which for a complex and its clusters is that of its donors on the nearest ideal polyhedron, halved if it's chiral and its ligand isn't. A linear complex has the whole molecule's, if that is larger. Other forms, conformers and orbital degeneracy aren't counted. Solutes are at 1 mol/L, and water is the pure liquid.", "stand_ins": "So it searched again, with a closed-shell element standing in for the centre, for the forms and outer waters of [TiF(OH)₄]⁻, and for the forms and outer waters of [TiF(OH)₄]²⁻. DFT relaxed both results with the real element, and the second was taken if it was clearly lower or a new form.", "energies": "Final energies are single points by PySCF, in the def2-TZVPD basis with density fitting, in SMD's continuum of water at 25 °C, with SMD18's radii for Br and I and at least 2 Å for each metal. Elements past Kr have def2's scalar-relativistic core potentials, and there is no other relativity, no spin–orbit coupling and no counterpoise correction. The second continuum is C-PCM, with 1.2 times the van der Waals radii (1.32 Å for H, and at least 2.4 Å for metals) and no surface tensions. The values in a vacuum are on the same structures. There most ions with two or more negative charges don't bind their last electrons, which only the basis holds in. Open shells are unrestricted. Several fillings of the centre's open shell were tried where its levels lie close.", "water": "With outer waters, a water molecule's chemical potential is the step from (H₂O)₁₂ to (H₂O)₁₃, by the means of about 16 searches of each. Without them, it's that of one molecule in the continuum, at 55.34 mol/L.", "protons": "With outer waters, the proton's chemical potential is calculated, as the step from (H₂O)₁₂ to H⁺(H₂O)₁₂. Without them it isn't calculated: its hydration free energy is −1112.5 kJ/mol, which Tissandier and colleagues derived from measurements (as given by Kelly, Cramer and Truhlar, J. Phys. Chem. B 111, 408).", "electrons": "The electron is at the standard hydrogen electrode, with H₂ gas at 1 bar calculated in the same method.", "properties": "Charges, spins and Wiberg's bond orders are of ωB97M-V's orbitals in SMD, in intrinsic atomic orbitals that are built on the free atoms' Hartree–Fock orbitals. The frontier levels are that calculation's too, where the lowest empty one is often a diffuse state, and the dipole is about the centre of mass.", "tests": "Of 464 species that were searched again with twice the starts, 13 came out over 14 kJ/mol lower with outer waters, which is 2.5 powers of ten in a constant, and 13 as much higher. The largest fall was 25 kJ/mol. Of 925 searches of outer waters on ions that had several, 1 ended over 25 kJ/mol above their middle one, or the lower of two. Such a stray is left out, but wouldn't be noticed in a complex with a ligand, which nearly always has only one. In 189 reactions with no outer waters, ωB97M-V/def2-QZVPPD was 2.9 kJ/mol from the main method on average (4.2% of their free energies' mean size). In 189 reactions with no outer waters, ωB97M-V by Psi4 was 0.9 kJ/mol from the main method on average (1.3% of their free energies' mean size).", "runs": "The runs below include those on rival forms, whose warnings needn't apply to the forms that are used."}, "results": [{"model": "with 12 outer waters", "equation": "[TiF(OH)₄(H₂O)]⁻ + e⁻ ⇌ [TiF(OH)₄]²⁻ + H₂O", "known_error": "Against 76 potentials that were measured, or follow from measured constants, ωB97M-V's values with 12 outer waters were 0.20 V off on average (34% of their mean size), with a mean error of +0.12. The other methods' average misses were: PBE0-D3(BJ) 0.19, r²SCAN-D4 0.31, CCSD(T) 0.08 (on 12). Between like-charged cases that differ only in the ion or the ligand, the 104 changes were off by 35% of their measured mean size, and 96% of the 83 of 0.2 V or more had the right sign. Within one oxidation state, the 46 changes were off by 14% of their measured mean size, and 100% of the 35 of 0.2 V or more had the right sign. The check of ωB97M-V, whose marks were 0.3 V, 50% and 85%, was passed. For the 4 with this case's charges, the mean error was +0.44. Too few have this ion or this ligand to give an error for those.", "scatter": "Independent searches of one solute's outer waters scatter by about 6 kJ/mol, which here is a standard deviation of about 0.08 in the value.", "standard potential against the hydrogen electrode, in V": {"ωB97M-V": -0.97, "PBE0-D3(BJ)": -0.94, "r²SCAN-D4": -1.53}, "agreement": "The 3 methods agree in sign, and span 0.59, or 61% of ωB97M-V's value. They share the structures and the model of the water, whose errors aren't in that spread."}, {"model": "with no outer waters", "equation": "[TiF(OH)₄]⁻ + e⁻ ⇌ [TiF(OH)₄]²⁻", "known_error": "Against 76 potentials that were measured, or follow from measured constants, ωB97M-V's values with no outer waters were 0.47 V off on average (83% of their mean size), with a mean error of +0.43. The other methods' average misses were: PBE0-D3(BJ) 0.36, r²SCAN-D4 0.27, LC-ωPBE-D3(BJ) 0.44, CCSD(T) 0.29 (on 12). Between like-charged cases that differ only in the ion or the ligand, the 104 changes were off by 29% of their measured mean size, and 99% of the 83 of 0.2 V or more had the right sign. Within one oxidation state, the 46 changes were off by 18% of their measured mean size, and 100% of the 35 of 0.2 V or more had the right sign. The check of ωB97M-V, whose marks were 0.3 V, 50% and 85%, was missed. For the 4 with this case's charges, the mean error was +0.18. Too few have this ion or this ligand to give an error for those.", "standard potential against the hydrogen electrode, in V": {"ωB97M-V": -1.39, "PBE0-D3(BJ)": -1.73, "r²SCAN-D4": -2.15, "LC-ωPBE-D3(BJ)": -1.47}, "agreement": "The 4 methods agree in sign, and span 0.76, or 55% of ωB97M-V's value. They share the structures and the model of the water, whose errors aren't in that spread.", "in_another_continuum": {"ωB97M-V in C-PCM": -1.65}}], "free_energy's_parts_kJ_per_mol, with H₂ as the reductant": {"ωB97M-V energy in a vacuum": 1906.0, "ωB97M-V SMD solvation": -633.2, "the protons' cited hydration": -1112.5, "B3LYP-D4 nuclear motion, with spin and symmetry": -26.0, "total with no outer waters": 134.3, "ωB97M-V change to the model with outer waters": -40.7, "total with 12 outer waters": 93.6}, "species": [{"species": "[TiF(OH)₄]⁻", "spin": "singlet", "coordination_number": 5, "shape": "trigonal bipyramidal", "opposite_each_other": ["F and OH"], "bonds_to_the_centre": [{"donor": "F", "B3LYP-D4_lengths_Å": [1.904], "ωB97M-V_bond_orders": [0.59]}, {"donor": "OH", "B3LYP-D4_lengths_Å": [1.876, 1.882, 1.89, 1.894], "ωB97M-V_bond_orders": [0.82, 0.81, 0.79, 0.8]}], "ωB97M-V_charges_e": {"Ti": 1.55, "F": -0.62, "OH, on average": -0.48}, "most_positive_proton": {"on": "O", "ωB97M-V_charge_e": 0.397, "B3LYP-D4_bond_length_Å": 0.97}, "ωB97M-V_levels_eV": {"highest filled": -10.589, "lowest empty": 0.775}, "ωB97M-V_dipole_D": 4.15, "ωB97M-V_SMD_solvation_energy_kJ_per_mol": -288.0, "B3LYP-D4_zero_point_energy_kJ_per_mol": 137.3, "symmetry_number": 3, "searched": {"relaxations by the learned potential": 528, "constitutions ranked by DFT": 25, "forms that DFT began to relax": 16}, "other_forms": [{"form": "[TiOF(OH)₂]⁻", "spin": "singlet", "shape": "tetrahedral", "donors": {"F": 1, "O": 1, "OH": 2}, "free_energy_above_it_with_no_outer_waters_kJ_per_mol": {"ωB97M-V": -11.7, "PBE0-D3(BJ)": -15.4, "r²SCAN-D4": -6.3, "LC-ωPBE-D3(BJ)": -20.5}}, {"form": "[TiOF(OH)₂(H₂O)]⁻", "spin": "singlet", "shape": "trigonal bipyramidal", "donors": {"F": 1, "OH": 2, "O": 1, "H₂O": 1}, "free_energy_above_it_with_no_outer_waters_kJ_per_mol": {"ωB97M-V": 9.6, "PBE0-D3(BJ)": 10.9, "r²SCAN-D4": 13.4, "LC-ωPBE-D3(BJ)": 6.3}}], "B3LYP-D4_harmonic_wavenumbers_cm⁻¹": "74 107 177 216 224 236 260 272 302 327 333 439 475 539 590 592 621 636 656 679 3790 3798 3802 3807", "B3LYP-D4_atoms_Å": "Ti 0.000 0.000 0.000; F 0.724 -1.633 0.659; O 1.110 -0.202 -1.506; O -0.722 1.643 -0.605; O -1.706 -0.780 0.018; O 0.706 0.855 1.531; H 1.226 0.262 2.094; H 1.006 0.472 -2.195; H -2.441 -0.230 -0.295; H -0.164 2.427 -0.720", "forms_compared_with_outer_waters": {"about": "Each is from its own search, and as DFT left it. Their free energies are by ωB97M-V and the learned potential's vibrations, and are unsure by about 10 kJ/mol. ", "forms": [{"form": "[TiF(OH)₄(H₂O)]⁻", "spin": "singlet", "shape": "octahedral", "donors": {"F": 1, "OH": 4, "H₂O": 1}, "free_energy_kJ_per_mol": 0}, {"form": "[TiF(OH)₄]⁻", "spin": "singlet", "shape": "trigonal bipyramidal", "donors": {"F": 1, "OH": 4}, "free_energy_kJ_per_mol": 9}, {"form": "[TiOF(OH)₂]⁻", "spin": "singlet", "shape": "tetrahedral", "donors": {"F": 1, "O": 1, "OH": 2}, "free_energy_kJ_per_mol": 11}]}, "its_clusters_with_outer_waters": [{"its_form_in_this_cluster": {"form": "[TiF(OH)₄(H₂O)]⁻", "spin": "singlet", "shape": "octahedral", "donors": {"F": 1, "OH": 4, "H₂O": 1}}, "hydrogen_bonds_given_to_the_outer_waters": 5, "hydrogen_bonds_taken_from_them": 9, "ωB97M-V_charge_on_them_e": -0.31, "B3LYP-D4_bonds_to_the_centre_Å": {"F": [1.952], "OH": [1.825, 1.85, 1.937, 1.97], "H₂O": [2.595]}, "ωB97M-V_chemical_potential_less_that_with_no_outer_waters_kJ_per_mol": -6.3}], "the_first_cluster's_B3LYP-D4_atoms_Å": "Ti 0.000 0.000 0.000; F 1.694 -0.432 -0.868; O -1.724 0.775 0.424; O 0.689 1.845 0.028; O -0.726 -1.563 -0.675; O 0.460 -0.580 1.668; O -0.570 0.885 -2.371; H -1.747 1.738 0.520; H 1.534 1.996 -0.434; H -0.739 -1.897 -1.604; H 0.274 -0.032 2.481; H -1.343 0.438 -2.790; H -0.870 1.797 -2.164; O 1.532 1.334 -4.028; H 1.285 1.840 -4.816; H 0.699 1.222 -3.501; O -3.130 -2.566 0.237; H -3.664 -1.818 -0.092; H -2.218 -2.285 -0.012; O -0.783 -2.433 -3.293; H 0.099 -2.035 -3.484; H -1.448 -1.751 -3.521; O -0.962 3.453 -1.346; H -0.301 2.982 -0.770; H -0.455 4.131 -1.816; O -2.764 -0.433 -3.387; H -3.290 -0.304 -2.556; H -3.257 0.012 -4.092; O -2.736 0.116 2.871; H -2.422 0.313 1.951; H -3.521 0.670 2.991; O 0.386 3.184 2.328; H 0.511 2.718 1.455; H -0.339 3.809 2.178; O -0.244 0.933 3.791; H -1.192 0.732 3.619; H -0.082 1.801 3.347; O 1.796 -1.409 -3.430; H 1.804 -1.163 -2.480; H 1.793 -0.537 -3.876; O -0.077 -3.195 2.346; H 0.489 -3.365 3.113; H 0.122 -2.261 2.096; O 3.131 1.711 -1.719; H 2.823 0.842 -1.389; H 2.683 1.774 -2.588; O -3.882 -0.069 -0.940; H -3.108 0.306 -0.435; H -4.608 0.560 -0.819"}, {"species": "[TiF(OH)₄]²⁻", "spin": "doublet", "spins_tried": ["doublet"], "ωB97M-V_⟨S²⟩": 0.752, "coordination_number": 5, "shape": "trigonal bipyramidal", "opposite_each_other": ["F and OH"], "bonds_to_the_centre": [{"donor": "F", "B3LYP-D4_lengths_Å": [2.034], "ωB97M-V_bond_orders": [0.4]}, {"donor": "OH", "B3LYP-D4_lengths_Å": [1.959, 1.973, 1.992, 2.04], "ωB97M-V_bond_orders": [0.65, 0.63, 0.59, 0.53]}], "ωB97M-V_charges_e": {"Ti": 1.33, "F": -0.75, "OH, on average": -0.65}, "ωB97M-V_spin_on_the_centre": 0.96, "most_positive_proton": {"on": "O", "ωB97M-V_charge_e": 0.373, "B3LYP-D4_bond_length_Å": 0.968}, "ωB97M-V_levels_eV": {"highest filled": -6.223, "lowest empty": 0.88}, "ωB97M-V_dipole_D": 1.73, "ωB97M-V_SMD_solvation_energy_kJ_per_mol": -921.2, "B3LYP-D4_zero_point_energy_kJ_per_mol": 132.2, "symmetry_number": 3, "searched": {"relaxations by the learned potential": 264, "constitutions ranked by DFT": 12, "forms that DFT began to relax": 14}, "B3LYP-D4_harmonic_wavenumbers_cm⁻¹": "75i 88 114 162 183 197 216 221 286 352 366 388 419 488 500 517 550 584 592 618 3782 3790 3798 3815", "B3LYP-D4_atoms_Å": "Ti 0.000 0.000 0.000; F 0.747 -0.638 1.782; O -1.793 0.018 0.788; O -0.659 0.649 -1.818; O 0.638 -1.688 -0.844; O 1.285 1.496 0.065; H -2.512 0.206 0.169; H 1.818 1.478 0.874; H 1.035 -2.287 -0.194; H -0.638 -0.029 -2.508", "its_clusters_with_outer_waters": [{"hydrogen_bonds_given_to_the_outer_waters": 2, "hydrogen_bonds_taken_from_them": 9, "ωB97M-V_charge_on_them_e": -0.75, "B3LYP-D4_bonds_to_the_centre_Å": {"F": [2.054], "OH": [1.949, 1.968, 1.989, 2.048]}, "ωB97M-V_chemical_potential_less_that_with_no_outer_waters_kJ_per_mol": -54.1}], "the_first_cluster's_B3LYP-D4_atoms_Å": "Ti 0.000 0.000 0.000; F 0.932 -0.818 1.636; O -1.743 -0.330 0.807; O -0.832 0.792 -1.695; O 0.968 -1.322 -1.128; O 0.993 1.660 0.363; H -2.482 0.061 0.303; H 1.531 1.624 1.168; H 1.416 -2.033 -0.647; H -0.925 0.089 -2.361; O 2.386 2.627 -1.663; H 1.672 2.771 -2.325; H 1.883 2.297 -0.857; O 3.756 4.920 -1.097; H 3.230 4.104 -1.298; H 3.109 5.549 -0.746; O 0.332 0.267 4.007; H -0.646 0.226 3.923; H 0.635 -0.121 3.154; O -3.360 1.279 -1.030; H -2.423 1.146 -1.363; H -3.919 0.799 -1.658; O 2.896 0.002 -2.548; H 2.831 0.926 -2.216; H 2.222 -0.496 -2.014; O -2.402 0.034 3.375; H -2.171 -0.123 2.415; H -2.760 -0.810 3.687; O 1.318 0.444 -4.746; H 0.850 1.243 -4.412; H 1.968 0.251 -4.021; O 0.716 -3.427 1.778; H 0.874 -3.695 2.696; H 0.850 -2.444 1.768; O -2.025 -3.061 1.147; H -1.103 -3.297 1.387; H -1.979 -2.085 1.003; O 0.172 2.553 -3.332; H -0.281 1.934 -2.667; H -0.471 3.242 -3.554; O -0.293 -1.604 -3.512; H 0.204 -0.955 -4.053; H 0.198 -1.614 -2.649; O 2.629 1.005 -7.092; H 3.371 1.580 -6.856; H 2.173 0.821 -6.233"}], "run_times": ["a search by a learned potential (OrbMol-v2, with a cheap continuum), with single points by B3LYP-D4 in C-PCM water in PySCF, 2 runs (3 to 13 atoms): 18 to 126 s each on 8 vCPUs (AMD EPYC).", "relaxation of the likeliest forms by B3LYP-D4 in C-PCM water, in PySCF, 4 runs (13 to 16 atoms): 156 to 667 s each on 8 vCPUs (AMD EPYC, Intel Xeon).", "a search by a learned potential (OrbMol-v2, with a cheap continuum), with single points and forces by B3LYP-D4 in C-PCM water in PySCF, 2 runs (13 to 16 atoms): 152 to 285 s each on 8 vCPUs (AMD EPYC).", "relaxation of the likeliest forms by B3LYP-D4 in C-PCM water, in PySCF, 3 runs (3 to 10 atoms): 17 to 260 s each on 4 vCPUs (AMD EPYC).", "a search by a learned potential (OrbMol-v2, with a cheap continuum and a closed-shell stand-in for the centre), with single points by B3LYP-D4 in C-PCM water in PySCF (10 atoms): 67 s on 8 vCPUs (AMD EPYC).", "a search by a learned potential (OrbMol-v2, with a cheap continuum and a closed-shell stand-in for the centre), with single points and forces by B3LYP-D4 in C-PCM water in PySCF, 2 runs (13 to 16 atoms): 130 to 188 s each on 8 vCPUs (Intel Xeon).", "vibrations by B3LYP-D4 in C-PCM water, in PySCF, 6 runs (2 to 10 atoms): 5 to 313 s each on 4 vCPUs (AMD EPYC).", "def2-TZVPD single points in PySCF, in four functionals in SMD water, and in ωB97M-V also in C-PCM and a vacuum, 11 runs (2 to 13 atoms): 5 to 282 s each on 4 vCPUs (AMD EPYC, Intel Xeon).", "a search for forms with more bound waters by a learned potential (OrbMol-v2, with a cheap continuum), with single points by B3LYP-D4 in C-PCM water in PySCF, 2 runs (13 to 16 atoms): 39 s each on 8 vCPUs (AMD EPYC, Intel Xeon).", "a search of outer waters by a learned potential (OrbMol-v2, with a cheap continuum), 4 runs (43 to 49 atoms): 666 to 994 s each on 32 vCPUs (AMD EPYC, Intel Xeon).", "relaxation with outer waters by B3LYP-D4 in C-PCM water, in PySCF, 8 runs (43 to 49 atoms): 525 to 2,632 s each on 16 vCPUs (AMD EPYC, Intel Xeon).", "a search of outer waters by a learned potential (OrbMol-v2, with a cheap continuum), with a closed-shell stand-in for the centre, 4 runs (43 to 49 atoms): 516 to 1,239 s each on 32 vCPUs (AMD EPYC, Intel Xeon).", "def2-TZVPD single points in PySCF, in three functionals in SMD water, 4 runs (43 to 49 atoms): 747 to 1,759 s each on 16 vCPUs (AMD EPYC, Intel Xeon).", "vibrations with outer waters by B3LYP-D4 in C-PCM water, in PySCF, 4 runs (46 to 49 atoms): 1,269 to 1,758 s each on 32 vCPUs (AMD EPYC, Intel Xeon).", "relaxation by B3LYP-D4 in C-PCM water, in PySCF (2 atoms): 17 s on 4 vCPUs (AMD EPYC)."]}